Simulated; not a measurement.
{"formula": "CuGaTe2", "space_group": "I-42d", "property": "formation and cohesive energy", "units": {"formation energy": "eV per atom", "cohesive energy": "eV per atom"}, "notes": ["The measured volume is a single paper's, mostly at room temperature, and other papers' can differ from it by 1 or 2%.", "These energies are for 0 K, without zero-point motion, and without spin–orbit coupling unless their method names it.", "The starting structure is a calculated one from the Materials Project, with 8 atoms in the primitive cell.", "A method without structure_from relaxed the crystal itself. Its time sums all of its runs on this crystal, with any search of magnetic orders. A method with structure_from starts from that ground state, whose runs its time leaves out, and so does one with relaxed_again_from, which then relaxes the crystal by its own method. Runs on elements and free atoms, which many crystals share, are mostly left out too. Machines differ, so like runs' times can differ severalfold. K-points are counted before symmetry."], "calculated": {"the local density approximation": [{"method": "LDA", "program": "our DFT code", "notes": ["Its PAW files were made for PBE, and in tests two programs' LDA formation energies typically differed by 0.01 eV per atom, and by 0.02 in oxides."], "values": {"formation energy": -0.227}, "volume_above_measured_percent": -3.1, "vCPU_hours": 0.1, "longest_run": "Our DFT code, LDA relaxation (8 atoms, 5×5×5 k-mesh, 4 steps): 20 s on 4 vCPUs (AMD EPYC)"}], "GGAs": [{"method": "AM05", "program": "VASP 6.6.1", "values": {"formation energy": -0.246}, "volume_above_measured_percent": 0.9}, {"method": "BLYP", "program": "our DFT code", "values": {"formation energy": -0.343}, "volume_above_measured_percent": 13.5, "vCPU_hours": 0.27, "longest_run": "Our DFT code, BLYP single point with band energies (8 atoms, 200 k-points, bands at 102 k-points): 32 s on 4 vCPUs (AMD EPYC)"}, {"method": "PBE", "program": "VASP 6.6.1", "values": {"formation energy": -0.281}, "volume_above_measured_percent": 5.6}, {"method": "PBE", "program": "our DFT code", "values": {"formation energy": -0.28}, "volume_above_measured_percent": 5.6, "vCPU_hours": 0.12, "longest_run": "Our DFT code, PBE relaxation (8 atoms, 5×5×5 k-mesh, 5 steps): 35 s on 4 vCPUs (AMD EPYC)"}, {"method": "PBEsol", "program": "our DFT code", "values": {"formation energy": -0.234}, "volume_above_measured_percent": 0.0, "vCPU_hours": 0.12, "longest_run": "Our DFT code, PBEsol relaxation (8 atoms, 5×5×5 k-mesh, 5 steps): 27 s on 4 vCPUs (AMD EPYC)"}, {"method": "PBEsol", "program": "VASP 6.6.1", "values": {"formation energy": -0.234}, "volume_above_measured_percent": 0.2}, {"method": "revPBE", "program": "our DFT code", "values": {"formation energy": -0.299}, "volume_above_measured_percent": 8.6, "vCPU_hours": 0.12, "longest_run": "Our DFT code, revPBE relaxation (8 atoms, 5×5×5 k-mesh, 5 steps): 30 s on 4 vCPUs (AMD EPYC)"}, {"method": "RPBE", "program": "our DFT code", "values": {"formation energy": -0.294}, "volume_above_measured_percent": 9.7, "vCPU_hours": 0.12, "longest_run": "Our DFT code, RPBE relaxation (8 atoms, 5×5×5 k-mesh, 5 steps): 30 s on 4 vCPUs (AMD EPYC)"}], "GGAs with dispersion forces": [{"method": "BEEF-vdW", "program": "VASP 6.6.1", "values": {"formation energy": -0.285}, "volume_above_measured_percent": 8.9}, {"method": "optB86b-vdW", "program": "VASP 6.6.1", "values": {"formation energy": -0.232}, "volume_above_measured_percent": 3.3}, {"method": "optB88-vdW", "program": "VASP 6.6.1", "values": {"formation energy": -0.262}, "volume_above_measured_percent": 5.5}, {"method": "PBE+D3", "program": "our DFT code", "values": {"formation energy": -0.201}, "volume_above_measured_percent": 1.0, "vCPU_hours": 0.11, "longest_run": "Our DFT code, PBE+D3 relaxation (8 atoms, 5×5×5 k-mesh, 4 steps): 27 s on 4 vCPUs (AMD EPYC)"}, {"method": "rev-vdW-DF2", "program": "VASP 6.6.1", "values": {"formation energy": -0.241}, "volume_above_measured_percent": 3.8}, {"method": "revPBE+D3", "program": "our DFT code", "values": {"formation energy": -0.146}, "volume_above_measured_percent": -0.7, "vCPU_hours": 0.1, "longest_run": "Our DFT code, revPBE+D3 relaxation (8 atoms, 5×5×5 k-mesh, 5 steps): 27 s on 4 vCPUs (AMD EPYC)"}, {"method": "rVV10", "program": "VASP 6.6.1", "values": {"formation energy": -0.241}, "volume_above_measured_percent": 7.7}, {"method": "vdW-DF-cx", "program": "VASP 6.6.1", "values": {"formation energy": -0.211}, "volume_above_measured_percent": 1.6}, {"method": "vdW-DF2", "program": "VASP 6.6.1", "values": {"formation energy": -0.306}, "volume_above_measured_percent": 17.3}, {"method": "vdW-DF3-opt2", "program": "VASP 6.6.1", "values": {"formation energy": -0.237}, "volume_above_measured_percent": 3.2}], "meta-GGAs": [{"method": "LAK", "program": "VASP 6.6.1", "values": {"formation energy": -0.383}, "volume_above_measured_percent": 8.6}, {"method": "MS2", "program": "VASP 6.6.1", "values": {"formation energy": -0.242}, "volume_above_measured_percent": 0.0}, {"method": "OFR2", "program": "VASP 6.6.1", "notes": ["In our tests this functional took one or more elements, which it isn't run on, to energies that seem too low by over 0.1 eV per atom. A compound could do the same."], "values": {"formation energy": -0.297}, "volume_above_measured_percent": -0.4}, {"method": "revTPSS", "program": "VASP 6.6.1", "notes": ["In our tests this functional took one or more elements, which it isn't run on, to energies that seem too low by over 0.1 eV per atom. A compound could do the same."], "values": {"formation energy": -0.177}, "volume_above_measured_percent": 1.5}, {"method": "r²SCAN", "program": "our DFT code", "values": {"formation energy": -0.345, "cohesive energy": 3.16}, "volume_above_measured_percent": 2.2, "vCPU_hours": 0.15, "longest_run": "Our DFT code, r²SCAN relaxation (8 atoms, 5×5×5 k-mesh, 4 steps): 41 s on 4 vCPUs (AMD EPYC)"}, {"method": "r²SCAN", "program": "VASP 6.6.1", "values": {"formation energy": -0.347, "cohesive energy": 3.16}, "volume_above_measured_percent": 2.1}, {"method": "r²SCAN", "program": "ABINIT 10.8.3", "values": {"formation energy": -0.338}, "volume_above_measured_percent": 2.8}, {"method": "r²SCAN+D3", "program": "our DFT code", "values": {"formation energy": -0.314}, "volume_above_measured_percent": 0.3, "vCPU_hours": 0.17, "longest_run": "Our DFT code, r²SCAN+D3 relaxation (8 atoms, 5×5×5 k-mesh, 6 steps): 55 s on 4 vCPUs (AMD EPYC)"}, {"method": "r²SCAN+D4", "program": "our DFT code", "values": {"formation energy": -0.325}, "volume_above_measured_percent": 0.8, "vCPU_hours": 0.15, "longest_run": "Our DFT code, r²SCAN+D4 relaxation (8 atoms, 5×5×5 k-mesh, 4 steps): 42 s on 4 vCPUs (AMD EPYC)"}, {"method": "r²SCAN+rVV10", "program": "our DFT code", "values": {"formation energy": -0.32, "cohesive energy": 3.36}, "volume_above_measured_percent": 0.6, "vCPU_hours": 0.38, "longest_run": "Our DFT code, r²SCAN+rVV10 relaxation (8 atoms, 5×5×5 k-mesh, 4 steps): 1.8 min on 4 vCPUs (Intel Xeon)"}, {"method": "SCAN", "program": "VASP 6.6.1", "values": {"formation energy": -0.281}, "volume_above_measured_percent": 0.7}, {"method": "r²SCAN+rVV10, corrected for spin–orbit coupling", "program": "our DFT code", "structure_from": "r²SCAN+rVV10", "spin_orbit_shift_from": {"formation energy": "r²SCAN+rVV10+SOC in our DFT code"}, "values": {"formation energy": -0.311}, "vCPU_hours": 0.41, "longest_run": "Our DFT code, r²SCAN+rVV10+SOC single point with band energies (8 atoms, 75 k-points, with a search for the band edges over many further k-points): 64 s on 16 vCPUs (AMD EPYC)"}, {"method": "r²SCAN, corrected for spin–orbit coupling", "program": "our DFT code", "structure_from": "r²SCAN", "spin_orbit_shift_from": {"formation energy": "r²SCAN+SOC in our DFT code"}, "values": {"formation energy": -0.336}, "vCPU_hours": 0.3, "longest_run": "Our DFT code, r²SCAN+SOC single point with band energies (8 atoms, 75 k-points, bands at 8 k-points): 58 s on 4 vCPUs (AMD EPYC)"}], "hybrid functionals": [{"method": "B3LYP", "program": "our DFT code", "values": {"formation energy": -0.451}, "volume_above_measured_percent": 9.3, "vCPU_hours": 1.9, "longest_run": "Our DFT code, B3LYP single point (8 atoms, 75 k-points, spin-polarised): 96 s on 16 vCPUs (AMD EPYC)"}, {"method": "HSE06", "program": "our DFT code", "values": {"formation energy": -0.427}, "volume_above_measured_percent": 3.4, "vCPU_hours": 3.1, "longest_run": "Our DFT code, HSE06 single point (8 atoms, 75 k-points, spin-polarised): 3.7 min on 16 vCPUs (Intel Xeon)"}, {"method": "HSE06+D3", "program": "our DFT code", "values": {"formation energy": -0.343}, "volume_above_measured_percent": -1.9, "vCPU_hours": 5.1, "longest_run": "Our DFT code, HSE06+D3 relaxation (8 atoms, 75 k-points, 5 steps): 7.1 min on 16 vCPUs (Intel Xeon)"}, {"method": "HSEsol", "program": "our DFT code", "values": {"formation energy": -0.403}, "volume_above_measured_percent": -0.3, "vCPU_hours": 3.9, "longest_run": "Our DFT code, HSEsol single point (8 atoms, 75 k-points, spin-polarised): 5.4 min on 16 vCPUs (Intel Xeon)"}, {"method": "PBE0", "program": "our DFT code", "values": {"formation energy": -0.439}, "volume_above_measured_percent": 3.1, "vCPU_hours": 2.1, "longest_run": "Our DFT code, PBE0 relaxation (8 atoms, 75 k-points, 5 steps): 2.0 min on 16 vCPUs (Intel Xeon)"}, {"method": "r²SCAN0", "program": "our DFT code", "values": {"formation energy": -0.481}, "volume_above_measured_percent": 1.6, "vCPU_hours": 2.3, "longest_run": "Our DFT code, r²SCAN0 single point (8 atoms, 75 k-points, spin-polarised): 2.6 min on 16 vCPUs (AMD EPYC)"}, {"method": "r²SCANh", "program": "our DFT code", "values": {"formation energy": -0.401}, "volume_above_measured_percent": 1.9, "vCPU_hours": 1.8, "longest_run": "Our DFT code, r²SCANh single point (8 atoms, 75 k-points): 1.7 min on 16 vCPUs (Intel Xeon)"}, {"method": "HSE06, corrected for spin–orbit coupling", "program": "our DFT code", "structure_from": "HSE06", "spin_orbit_shift_from": {"formation energy": "r²SCAN+SOC in our DFT code"}, "values": {"formation energy": -0.418}, "vCPU_hours": 0.52, "longest_run": "Our DFT code, HSE06+SOC single point (8 atoms, 16 k-points): 58 s on 16 vCPUs (AMD EPYC)"}]}, "without_a_value": [{"methods": ["r²SCAN-L in VASP"], "why": "It gave no result. The electrons did not reach self-consistency."}]}